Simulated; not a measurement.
{"formula": "CuMgO2", "space_group": "Cmme", "property": "surface energy and band edges", "of": {"face": "(0 1 0)", "terminations": ["CuO, with MgO at 2.04 Å beneath it as cut", "MgO, with CuO at 2.04 Å beneath it as cut"]}, "method": {"name": "r²SCAN on a slab, with HSE06 for the band edges that are marked so", "program": "dft"}, "notes": ["Those differ slightly, which adds to the error of any difference between the runs, and can by itself fail a check.", "The cut breaks 10.8 Cu–O (2.04 Å) and 10.8 Mg–O (2.06 Å) bonds per nm², for the two new faces together.", "The slab's two sides differ, so its energy and stress are their means, and any pair of numbers is in the order of the terminations.", "The slab is bare and stoichiometric. A learned potential (PET-OMat) chose its cut and starting positions, from which r²SCAN relaxed it, with its middle held.", "The remaining notes are on the crystal's structure and ground state.", "r²SCAN can choose the wrong magnetic order, or give one to a crystal that really has none."], "caution": "Some of these results are doubtful; see the notes after them.", "structure": {"cell": {"a": 6.068, "b": 8.148, "c": 3.05}, "sites": [["Cu", "4e", 0.25, 0.25, 0], ["Mg", "4d", 0, 0, 0.5], ["O", "4a", 0.25, 0, 0], ["O", "4g", 0, 0.25, 0.4017]], "relaxed_in": "r²SCAN", "starting_structure": "a calculated one from the Materials Project", "slab": {"atoms": 48, "thickness_A": 24.4, "surface_cell": {"a": 3.05, "b": 6.07, "gamma": 90.0}}}, "values": {"mean_surface_energy_J_per_m2": null, "ionisation_energy_eV": null, "electron_affinity_eV": null}, "ground_state": {"method": "r²SCAN", "program": "dft", "energy_above_hull_meV_per_atom": 38, "magnetic_order": "antiferromagnetic"}, "notes_on_the_results": {"notes": ["The slab, or the cell that it's set against, may not have kept the crystal's state of spins and orbitals, since the slab has under a quarter of that cell's gap. So its figures are unreliable, and none is given as a value.", "The remaining notes are on the crystal's structure and ground state.", "Learned potentials relaxed some other structures of this formula and put them higher, and DFT didn't calculate them, so one may still be lower.", "Without a U, the gap in r²SCAN of a compound with moments on an open d shell can be several times too narrow."], "on_the_method": {"known_error": "None applies, since it gives no value."}}, "run_times": {"this_property": ["The learned potential PET-OMat, first guess at the structure, which DFT may not use (16 atoms): 7 s on 4 vCPUs (Intel Xeon).", "The learned potential PET-OMat, screening and relaxations of candidate slabs, 4 runs: from 59 s (at most 96 atoms, 1 face) to 3.6 min (at most 96 atoms, 11 faces) on 16 vCPUs (AMD EPYC), summing to 9.0 min.", "r²SCAN relaxation in a fixed cell, 11 runs (spin-polarised, cell with vacuum): from 41 s (32 atoms, 32 k-points, 5 steps) to 10 min (144 atoms, 9 k-points, 5 steps) on 16 vCPUs (AMD EPYC), summing to 46 min.", "r²SCAN relaxation in a fixed cell (144 atoms, 20 k-points, spin-polarised, cell with vacuum, 4 steps): 7.3 min on 32 vCPUs (AMD EPYC).", "r²SCAN single point, 17 runs (spin-polarised): from 10 s (16 atoms, 250 k-points) to 6.5 min (144 atoms, 12 k-points, cell with vacuum) on 16 vCPUs (AMD EPYC), summing to 36 min.", "r²SCAN single point with band energies, 3 runs (spin-polarised, cell with vacuum): from 2.7 min (48 atoms, 162 k-points, bands at 28 k-points) to 14 min (144 atoms, 12 k-points, bands at 17 k-points) on 16 vCPUs (AMD EPYC), summing to 24 min.", "r²SCAN single point with band energies, 2 runs (16 atoms, bands at 1 k-point, spin-polarised): 14 s (48 k-points) and 24 s (180 k-points) on 4 vCPUs (AMD EPYC).", "HSE06 single point with band energies (16 atoms, 48 k-points, bands at 2 k-points, spin-polarised): 30 s on 16 vCPUs (AMD EPYC).", "HSE06 single point, with its SCF unconverged, 2 runs (80 atoms, 9 k-points, spin-polarised, cell with vacuum): 13 to 29 min each on 32 vCPUs (AMD EPYC).", "HSE06 single point (32 atoms, 28 k-points, spin-polarised, cell with vacuum): 39 min on 16 vCPUs (AMD EPYC).", "HSE06 single point, unfinished, 2 runs (96 atoms, spin-polarised, cell with vacuum): 5.0 h (4 k-points) and 5.0 h (6 k-points) on 32 vCPUs (AMD EPYC).", "r²SCAN single point (144 atoms, 42 k-points, spin-polarised, cell with vacuum): 30 min on 32 vCPUs (AMD EPYC).", "r²SCAN single point with band energies (144 atoms, 42 k-points, bands at 17 k-points, spin-polarised, cell with vacuum): 1.9 h on 32 vCPUs (Intel Xeon).", "Together these used 464 vCPU-hours.", "These runs were for 4 cuts of its faces together."]}}